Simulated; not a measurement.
{"formula": "Cs2CuAuF8", "space_group": "Immm", "property": "effective masses", "method": {"name": "r²SCAN without spin–orbit coupling or phonons, as the bare bands' conductivity masses, averaged over each edge's carriers at 300 K", "program": "The DFT code and BoltzTraP2 26.3.1"}, "notes": ["A carrier's mass is the harmonic mean over directions.", "The distance to the next band is the least at one k-point, among the states within 0.1 eV of the edge.", "A density-of-states mass gives the effective density of states at 300 K, and can lie under the conductivity mass where a band isn't parabolic.", "Spin–orbit coupling on its heavy atoms can change the masses markedly.", "Values are capped at 50 mₑ. A heavier mass is only rough, and the interpolation's noise can make it far too light.", "Coordinates of k are in the reciprocal axes of the conventional cell.", "The remaining notes are on the crystal's structure and ground state.", "r²SCAN puts Cu's and Ag's filled d levels too high, so such a compound's gap is typically 1 to 2 eV too narrow, and can close.", "With spin–orbit coupling a gap in r²SCAN is usually too narrow, so it needn't be nearer the real one than the gap without."], "caution": "Some of these results are doubtful; see the notes after them.", "structure": {"cell": {"a": 5.336, "b": 6.448, "c": 12.482}, "sites": [["Cs", "4i", 0, 0, 0.2198], ["Cu", "2b", 0, 0.5, 0.5], ["Au", "2d", 0.5, 0, 0.5], ["F", "4g", 0, 0.2011, 0], ["F", "4j", 0.5, 0, 0.3449], ["F", "8l", 0, 0.3098, 0.3994]], "relaxed_in": "r²SCAN", "starting_structure": "a calculated one, made by putting other elements into a structure from the Materials Project or the Crystallography Open Database and relaxing it with the learned potential PET-OMat"}, "values": {"electron_mass_mₑ": "over 50", "electron_masses_by_direction_mₑ": {"along c": "over 50", "along b": "over 50", "along a": "over 50"}, "electron_density_of_states_mass_mₑ": 31, "effective_density_of_conduction_states_at_300_K_per_cm3": 4.4e+21, "conduction_bottom_at": "zone-boundary point k = (0, 0, 1)", "distance_to_the_next_conduction_band_eV": 1.32, "hole_mass_mₑ": 25, "hole_masses_by_direction_mₑ": {"along b": 13, "along a": 47, "along c": "over 50"}, "hole_density_of_states_mass_mₑ": 25, "effective_density_of_valence_states_at_300_K_per_cm3": 3.1e+21, "valence_top_at": "Γ", "distance_to_the_next_valence_band_eV": 0.0}, "ground_state": {"method": "r²SCAN", "program": "dft", "energy_above_hull_meV_per_atom": 26, "magnetic_order": "none"}, "notes_on_the_results": {"notes": ["Electrons, whose edge lies at the zone-boundary point k = (0, 0, 1): 73 mₑ along c, 140 along b and 400 along a, with a harmonic mean of 130. Their density-of-states mass, with all bands and valleys, is 31.5 mₑ. At the edge's own wavevector, the next band lies 1.35 eV higher. Among the states within 0.1 eV of the edge, that vertical distance falls to about 1.32 eV.", "Holes, whose edge lies at Γ: 12.8 mₑ along b, 47.2 along a and 53 along c, with a harmonic mean of 25.4. Their density-of-states mass, with all bands and valleys, is 24.6 mₑ. At the edge's own wavevector, the next band lies 0.05 eV lower. Among the states within 0.1 eV of the edge, that vertical distance falls to zero.", "The gap of these bands, 1.76 eV, is well under HSE06's with spin–orbit coupling, 3.22, but HSE06 can overstate the gaps of such compounds, so either may be the nearer."], "on_the_method": {"known_error": "We have no test on bands as narrow as its electrons' and holes', whose masses depend strongly on the functional, and whose real carriers often hop as small polarons."}}, "run_times": {"this_property": ["r²SCAN single point with band energies, 2 runs (12 atoms, 48 k-points): 8 s (bands at 1 k-point) and 17 s (bands at 48 k-points) on 4 vCPUs (Intel Xeon).", "r²SCAN single point with band energies, 3 runs (12 atoms, 48 k-points): from 15 s (bands at 156 k-points) to 29 s (bands at 320 k-points) on 16 vCPUs (Intel Xeon), summing to 69 s.", "BoltzTraP2, band interpolation and Boltzmann transport (12 atoms, 6 bands, 164 irreducible k-points): 4 s on 4 vCPUs (AMD EPYC).", "Together these used 20 vCPU-minutes."]}}